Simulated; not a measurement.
{"formula": "LiFe2F6", "space_group": "P4_2nm", "property": "lattice thermal conductivity", "of": {"temperature_K": 300}, "method": {"name": "the phonons' Boltzmann equation with three-phonon, four-phonon and isotope scattering but none by spins, and wave-like tunnelling between branches, on forces from r²SCAN+U", "program": "The DFT code, phono3py 4.13 and FourPhonon 1.3, with our own scripts for the force constants", "known_error": "In our test of r²SCAN near 300 K on 44 crystals that are bonded in three dimensions, it lay typically 13% above single crystals' measured values and 50% above polycrystals', and one in ten was off by a factor of 2. None of those was a metal or a magnet, or held hydrogen."}, "notes": ["The conductivity is a mean over directions, for the perfect lattice as it is at 0 K, whether or not that survives to this temperature.", "The force constants were fitted to the forces in 78 randomly displaced supercells, with Born charges found by perturbation theory with PBEsol+U, on the crystal as relaxed in that, with a U of 3.5 eV on Fe.", "The forces are those of the antiferromagnetic state that was calculated, at 0 K. Heat that the spins carry is left out, and so is their scattering of phonons. That scattering would lower the lattice's part, above all where the spins are disordered. In our test at 300 K, MnF₂, MnO and MnTe, and NiO and Fe₂O₃ with a U, came out at 0.7 to 1.4 times their measured conductivities, but Cr₂O₃ at 3.4 times.", "The strongest bonds set the cubic forces' share, which says little of a loosely held atom.", "The carriers' medians are weighted by the heat that each mode carries, and that of the free path needn't be the product of the other two. These medians follow whichever modes still carry the heat, so more scattering can raise them.", "Branches are counted from the lowest at each wavevector.", "The phonons' mesh has 405 wavevectors, and a listed mode's share of the heat is that of all its equivalent wavevectors together. The modes nearest Γ also stand for the longer waves that the mesh misses, so their shares, and those of the lowest frequencies, depend on the mesh.", "Tunnelling between branches is in the conductivity, and is left out of the shares of the heat and of the medians.", "An element's sites are numbered in the order in which the structure lists them.", "The heat capacity and the diffusivity too are the vibrations' alone.", "Wavevectors q are in the reciprocal axes of the conventional cell.", "The remaining notes are on the crystal's structure and ground state.", "In our tests on five chlorides and bromides, the gap in r²SCAN with a U was up to 1.5 eV too narrow. We have tested no fluoride, whose gap may be several eV too narrow.", "r²SCAN+U can choose the wrong magnetic order, or give one to a crystal that really has none."], "caution": "Some of these results are doubtful; see the notes after them.", "structure": {"cell": {"a": 4.666, "c": 9.287}, "sites": [["Li", "2a", 0, 0, 0], ["Fe", "2a", 0, 0, 0.3301], ["Fe", "2a", 0, 0, 0.6624], ["F", "4c", 0.1986, 0.1986, 0.5072], ["F", "4c", 0.1952, 0.1952, 0.8222], ["F", "4c", 0.2074, 0.2074, 0.1606]], "relaxed_in": "r²SCAN+U (U = 2.5 eV on Fe)", "starting_structure": "a measured one from the Crystallography Open Database"}, "values": {"conductivity_W_per_m_K": 3.3, "conductivity_by_axis_W_per_m_K": {"a": 3.5, "b": 3.5, "c": 2.7}, "isotopically_pure_conductivity_W_per_m_K": 3.3, "conductivity_in_100_nm_grains_W_per_m_K": 2.8, "conductivity_by_axis_within_one_100_nm_grain_W_per_m_K": {"a": 3.0, "b": 3.0, "c": 2.3}, "frequency_below_which_heat_is_carried_in_100_nm_grains_cm-1": {"50%": 78, "90%": 183}, "percent_of_heat_by_the_lowest_three_branches_in_100_nm_grains": 62, "lattice_thermal_diffusivity_mm2_per_s": 1.1, "isochoric_heat_capacity_MJ_per_m3_K": 3.11, "heat_carriers": {"median_free_path_nm": 12, "median_speed_km_per_s": 2.7, "median_lifetime_ps": 3.8, "percent_of_heat_capacity_that_carries_half_the_heat": 1.2}, "frequency_below_which_heat_is_carried_cm-1": {"50%": 70, "90%": 171}, "percent_of_heat_by_frequency_cm-1": {"0 to 25": 6, "25 to 50": 24, "50 to 75": 23, "75 to 100": 21, "100 to 125": 9, "125 to 150": 4, "150 to 175": 3, "175 to 200": 3, "200 to 225": 1, "225 to 250": 1, "over 250": 5}, "percent_of_heat_by_branch": {"1": 31, "2": 19, "3": 17, "4": 4, "5": 3, "6": 4, "7 to 54": 21}, "modes_that_carry_the_most_heat": [{"branch": 3, "at": "q = (1/9, 0, 0)", "equivalent_wavevectors": 4, "frequency_cm-1": 42, "speed_km_per_s": 5.1, "lifetime_ps": 13, "percent_of_heat": 4.8}, {"branch": 1, "at": "q = (1/9, 0, 1/5)", "equivalent_wavevectors": 8, "frequency_cm-1": 32, "speed_km_per_s": 2.9, "lifetime_ps": 24, "percent_of_heat": 4.7}, {"branch": 3, "at": "q = (1/9, 0, 1/5)", "equivalent_wavevectors": 8, "frequency_cm-1": 58, "speed_km_per_s": 5.0, "lifetime_ps": 5.2, "percent_of_heat": 3.0}, {"branch": 1, "at": "q = (1/9, 0, 0)", "equivalent_wavevectors": 4, "frequency_cm-1": 23, "speed_km_per_s": 2.8, "lifetime_ps": 26, "percent_of_heat": 3.0}, {"branch": 1, "at": "q = (2/9, 1/9, 1/5)", "equivalent_wavevectors": 16, "frequency_cm-1": 52, "speed_km_per_s": 3.0, "lifetime_ps": 8.2, "percent_of_heat": 2.5}, {"branch": 2, "at": "q = (1/9, 0, 1/5)", "equivalent_wavevectors": 8, "frequency_cm-1": 39, "speed_km_per_s": 3.7, "lifetime_ps": 6.3, "percent_of_heat": 2.0}, {"branch": 2, "at": "q = (1/9, 0, 0)", "equivalent_wavevectors": 4, "frequency_cm-1": 34, "speed_km_per_s": 4.1, "lifetime_ps": 8.1, "percent_of_heat": 1.9}, {"branch": 1, "at": "q = (1/9, 1/9, 1/5)", "equivalent_wavevectors": 8, "frequency_cm-1": 33, "speed_km_per_s": 2.5, "lifetime_ps": 14, "percent_of_heat": 1.9}], "heat_capacity_weighted_anharmonic_linewidth_percent_of_frequency": 3.8, "cubic_forces_at_classical_thermal_displacements_percent_of_harmonic": 23, "four_phonon_percent_of_heat_carrying_phonons_scattering": 10, "tunnelling_percent_of_conductivity": 16}, "ground_state": {"method": "r²SCAN+U", "program": "dft", "energy_above_hull_meV_per_atom": 0, "magnetic_order": "antiferromagnetic"}, "notes_on_the_results": {"notes": ["Those differ slightly, which adds to the error of any difference between the runs, and can by itself fail a check.", "The conductivity would be 10% higher without four-phonon scattering, and unchanged in the relaxation-time approximation.", "Our own correction for the longest sound waves, which phono3py's mesh samples poorly, gives 11% of the conductivity.", "The grains' walls are taken to scatter every phonon. The conductivity in grains includes 0.54 W/(m K) of tunnelling, which was calculated again with the walls' scattering added to the modes' widths. The values by axis within one grain include tunnelling.", "Tunnelling isn't calculated again for the mean values without four-phonon scattering and with one isotope of each element, but is held at 0.54 W/(m K).", "By the fitted force constants, the lowest optical mode at Γ is 63 cm⁻¹, moving the atoms mostly perpendicular to c, with 100% of its kinetic energy on F (40% on F3 and 30% on F1); and the lowest mode of the waves that double the cell, at Z, is 45 cm⁻¹, moving the atoms mostly perpendicular to c, with 52% of its kinetic energy on Fe (27% on Fe2 and 25% on Fe1) and 46% on F (17% on F3 and 14% on F1). A mode can be low because its atoms are heavy, so these shares needn't show which atom is held most loosely.", "A separate calculation of its harmonic spectrum, by frozen waves, found no imaginary mode at its own wavevectors."]}, "run_times": {"this_property": ["Drawing of randomly displaced supercells: 2 s on 4 vCPUs (AMD EPYC).", "r²SCAN+U single point, 76 runs (spin-polarised): from 33 s (54 atoms, 12 k-points) to 6.4 min (90 atoms, 8 k-points) on 16 vCPUs, summing to 2.0 h.", "r²SCAN+U single point, with its SCF unconverged, 4 runs (spin-polarised): from 5.9 min (72 atoms, 2×2×2 k-mesh) to 17 min (90 atoms, 8 k-points) on 16 vCPUs (AMD EPYC), summing to 48 min.", "r²SCAN+U single point, 4 runs (spin-polarised): from 26 min (72 atoms, 2×2×2 k-mesh) to 32 min (90 atoms, 8 k-points) on 32 vCPUs, summing to 1.9 h.", "r²SCAN+U single point, 2 runs (90 atoms, spin-polarised): 12 min (8 k-points) and 29 min (12 k-points) on 16 vCPUs.", "PBEsol+U single point, 4 runs (18 atoms, spin-polarised): from 10 s (32 k-points, light settings) to 17 s (48 k-points) on 4 vCPUs (AMD EPYC), summing to 55 s.", "PBEsol+U single point (18 atoms, 256 k-points, spin-polarised): 27 s on 16 vCPUs (AMD EPYC).", "PBEsol+U search for the lowest filling of the orbitals, 2 runs (18 atoms, 16 k-points, spin-polarised, light settings): 10 to 47 s each on 4 vCPUs (AMD EPYC).", "PBEsol+U relaxation, 2 runs (18 atoms, spin-polarised): 14 s (192 k-points, 2 steps) and 25 s (100 k-points, 9 steps) on 16 vCPUs (AMD EPYC).", "PBEsol+U single point with band energies, 2 runs (18 atoms, 192 k-points, spin-polarised): 20 s (bands at 45 k-points) and 26 s (bands at 106 k-points) on 16 vCPUs (AMD EPYC).", "PBEsol+U DFPT permittivity and Born charges with their ground state (18 atoms, 144 k-points, 576-point k-mesh for the field's response in a reduced basis, spin-polarised): 6.9 min on 16 vCPUs (AMD EPYC).", "phono3py and FourPhonon, phonon Boltzmann transport with three-phonon scattering and randomly sampled four-phonon processes, after a fit of force constants to given forces (18 atoms, 405 three-phonon q-points): 2.5 min on 16 vCPUs (Intel Xeon).", "Together these used 121 vCPU-hours."]}}